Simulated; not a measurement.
{"subject": "CdTe with Al on 1.56% of the Cd sites (2.3×10²⁰ cm⁻³)", "series": ["Dopants on 1.56% of the Cd sites of CdTe (2.3×10²⁰ cm⁻³)", "Al on Cd in CdTe"], "host": {"name": "CdTe", "space_group": "F-43m", "conventional_vectors_ang": {"a": [6.517, 0.0, 0.0], "b": [0.0, 6.517, 0.0], "c": [0.0, 0.0, 6.517]}, "about": "Its lattice was relaxed beforehand in our DFT code, with r²SCAN+rVV10.", "conduction_edge_at": "Γ", "valence_edge_at": "Γ"}, "cell": {"about": "One neutral dopant in a periodic cell with the undoped lattice, so the dopants form an ordered array, all of them substitutional, with no pairs, clusters or compensating defects. It doesn't show whether so much can be dissolved, or how much of it would be active in a real sample. In particular, one neutral dopant can't form a negative DX centre by taking another's electron.", "formula": "Cd63Te64Al", "nearest_dopants_apart_ang": 18.4, "vectors_ang": [[0.0, 13.034, 13.034], [13.034, 0.0, 13.034], [13.034, 13.034, 0.0]]}, "structure": {"method": "r²SCAN in VASP 6.6.1 (our patched build), on a k-mesh of 3×3×3, through Γ, with our own optimiser. PBEsol first relaxed 6 starts with no symmetry in a cell of 64 atoms: the dopant on its site, with its neighbours moved out or in, with a bond broken in either of two ways, and shaken. r²SCAN then relaxed the lowest few there, each with the symmetry that it nearly had, and the best once more with no symmetry and a bond stretched. The lowest, and up to three others that might be lower at this concentration, were then relaxed in this cell. A form with less symmetry is taken only if it's lower by about 0.03 eV. In r²SCAN, a dopant whose valence differs from the replaced atom's began with a moment, and unless one is given lost it, or was lower without it. A hybrid's own relaxation, which wasn't run, might trap a carrier that this leaves free.", "site": "Cd site, beside 4 Te", "point_group": "-43m", "keeps_the_site's_symmetry": true, "dopant's_move_ang": 0.0, "bonds_ang": ["Te 2.658", "Te 2.658", "Te 2.658", "Te 2.658"], "the_replaced_atom's_bonds_ang": ["Te 2.822", "Te 2.822", "Te 2.822", "Te 2.822"], "atoms_near_the_dopant_ang": ["Al 0.000 0.000 0.000", "Te 1.534 1.534 1.534", "Te 1.534 -1.534 -1.534", "Te -1.534 1.534 -1.534", "Te -1.534 -1.534 1.534"]}, "lattice_strain": {"method": "r²SCAN in VASP 6.6.1 (our patched build): the doped cell's stress, less the undoped cell's and corrected for the plane waves' cutoff and the forces left on its atoms, over the host's stiffness. This is the strain that would free the cell, to first order, averaged over the dopant's orientations. It includes the free carriers' own effect. The bands below are at the undoped lattice, and the gap's further change is the undoped host's under this strain, in r²SCAN.", "known_error": "Against measured lattices, for 17 dopants in Si, Ge, diamond, GaAs, GaSb and two oxides, the median error in the strain over the dopants' density was 0.25 Å³, or 9%, with every sign right, which passed our check. In those oxides, Nb's in SrTiO₃ was 1% too large, and Sn's in In₂O₃ 37% too small. It has no layered host.", "mean_linear_strain_percent": 0.033, "linear_strain_over_the_dopants'_density_ang3": 1.47, "gap's_further_change_eV": -0.003}, "bands": {"method": "Each method is a self-consistent run in VASP 6.6.1 (our patched build) on the structure above, with a Gaussian smearing of 0.08 eV and no spin–orbit coupling. Our own script unfolds its orbitals by projecting them on the host's Bloch states. A doped cell's band edge is where most of the weight of the host's edge state has gone, so the dopant's own states may lie in the gap beyond it. Where the dopant splits degenerate states, an edge or valley is the mean of those that fold onto one k-point of the cell. Changes are from the same cell with no dopant, and an edge's own shift is against the mean potential at the cores of the host's atoms beyond the dopant's neighbours. A share on an atom is that of the weight within all the atoms' spheres. Carriers count as free where over half of their orbital (or 35%, if that gives a whole number of them) lies on the host's few states nearest the edge, or nearly all on its nearest dozen, and the edge itself holds some. Two filled orbitals that share one such state evenly count as one. The plane waves reach 330 eV, with the PAW files Al_GW, Cd_GW and Te_GW. The undoped host's Fermi surface for that many carriers comes from fine k-meshes of its primitive cell, in the same method, at 0 K, and gives the rigid bands' values. The unfolded band's shift and slope at 2 pairs of k-points then give the values with the dopant, and those with the same carriers in a uniform background in its place. Those points lie away from the array's Bragg planes, on HSE06's surface for the nearest of 0.5, 1, 2 or 3 carriers in the cell. An ordered array also slows an orbital just by mixing in the host's states that it folds nearby, as a random alloy wouldn't. So the slope is divided by that which the same mixture of up to 14 of the nearest would have in the rigid bands. The Fermi level and the edges keep the array's repulsion between those states, except among nearly level ones, whose mean is taken. The optical mass is ne²/ε₀ωp², with ωp unscreened, so a measured plasma edge lies lower by about √ε∞. It has no enhancement by phonons. None of these functionals has the carriers' dynamical screening, which narrows a real doped crystal's gap, and only the hybrid has part of their exchange. The absorption edge is the lowest vertical transition that the carriers don't block, whether or not it's allowed, with no excitons or band tails. The band that holds no carriers is taken to shift as its edge does. The array folds host states near the conduction edge onto each other, and the dopant's self-consistent potential mixes them. The scattering potential is the root-mean-square matrix element between those that first become nearly level, about 0.82 eV from the edge and 0.42 Å⁻¹ apart, times the cell's volume. Where a second band is nearly level at the same wavevector, the mean includes the element with it too, which may be zero by symmetry. In the Born approximation the rate of scattering between them goes as its square. It isn't a mobility, and says nothing of scattering between other states. It's left out where the dopant mixes them strongly with further levels.", "known_error": "The masses missed our check against measured plasma energies: for 10 pairs of host and dopant, HSE06's median error was 32%, and the meta-GGAs' 19 to 34%. In HSE06, Mo in In₂O₃ got no mass, and counts as a miss. P in Ge was within 1%, Sn in In₂O₃ about 10% too light, C in GaAs 45% too heavy, and Nb in SrTiO₃ 65% too light. Two labs' masses for Al in ZnO themselves differ by a factor of 1.8. The rise of the absorption edge, or of the Fermi level over the valence edge, missed our check: for 10 donors in oxides and GaN, HSE06's was always above the measured one, by a median of 0.24 eV, or 82%, and the meta-GGAs' by 0.23 to 0.29 eV. It had the right order in 39 of the 41 pairs of one lab's samples that differ by over 0.05 eV. The gap's narrowing by carriers missed our check: for Si in β-Ga₂O₃ and Zn in GaAs, HSE06 gave only about 12% of that inferred from measurements, and the meta-GGAs about 5%. In our tests on F in ZnO and Al in Si, a cutoff of 620 eV with finer grids moved the meta-GGAs' change of gap, Fermi level and mass by at most 1%. For Al in 54 atoms of Si, a finer k-mesh moved HSE06's by 3%, 1% and under 1%. The array's shape matters. For 147 dopants in two shapes of cell, scaled to one concentration, r²SCAN's change of gap differed by a median of 0.012 eV (28% of it), and for one in ten by over 0.04 eV, or more than its own size. Between two shapes of cell, for 120 donors and acceptors in r²SCAN, the dopant's effect on the Fermi level differed by a median of 0.006 eV (2% of its depth), and for one in ten by over 0.04 eV (9%). Its effect on the mass differed by under 4% of the mass for nine in ten.", "r²SCAN, a meta-GGA": {"k_mesh": "3×3×3, through Γ", "spin": "It was run without spin.", "outcome": "Each dopant gives 1 free electron to the host's conduction band, or 2.3×10²⁰ cm⁻³.", "undoped_gap_eV": 1.208, "gap_change_eV": -0.022, "conduction_edge": {"shift_eV": -0.046, "weight_kept_percent": 98, "on_the_dopant_percent": 1.3}, "valence_edge": {"shift_eV": -0.024, "weight_kept_percent": 97, "on_the_dopant_percent": 0.0}, "free_electrons": {"with_the_dopant": {"fermi_level_above_the_conduction_edge_eV": 0.766, "fermi_level_above_the_valence_edge_eV": 1.951, "absorption_edge's_rise_eV": 0.798, "optical_mass_in_electron_masses": 0.277, "unscreened_plasma_energy_eV": 1.06}, "undoped_in_a_uniform_background": {"gap_change_eV": -0.005, "fermi_level_above_the_conduction_edge_eV": 0.779, "absorption_edge's_rise_eV": 0.828, "optical_mass_in_electron_masses": 0.273, "unscreened_plasma_energy_eV": 1.07}, "undoped_with_rigid_bands": {"fermi_level_above_the_conduction_edge_eV": 0.777, "absorption_edge's_rise_eV": 0.832, "optical_mass_in_electron_masses": 0.274, "unscreened_plasma_energy_eV": 1.07, "states_at_the_fermi_level_per_eV_cm3": 7.1e+20}, "rigid_bands'_change_with_spin_orbit_coupling": {"fermi_level's_depth_eV": 0.012, "optical_mass_percent": 1}}, "band_at_the_fermi_surface": {"slope_over_the_undoped_band's": 0.99, "at_each_pair_of_k_points": [0.99, 0.99], "with_only_the_seven_nearest_put_down_to_the_array": 0.98, "with_the_array's_own_slowing": 0.97, "weight_kept_percent": 94, "on_the_dopant_percent": 2.0, "mostly_in_its_shell": "s", "on_the_replaced_atom_when_undoped_percent": 0.7}, "scattering_potential_for_electrons_eV_ang3": 160.0}, "TASK, a meta-GGA made for band gaps": {"k_mesh": "3×3×3, through Γ", "spin": "It was run without spin.", "outcome": "Each dopant gives 1 free electron to the host's conduction band, or 2.3×10²⁰ cm⁻³.", "undoped_gap_eV": 1.981, "gap_change_eV": -0.028, "conduction_edge": {"shift_eV": -0.052, "weight_kept_percent": 99, "on_the_dopant_percent": 1.1}, "valence_edge": {"shift_eV": -0.024, "weight_kept_percent": 97, "on_the_dopant_percent": 0.0}, "free_electrons": {"with_the_dopant": {"fermi_level_above_the_conduction_edge_eV": 0.654, "fermi_level_above_the_valence_edge_eV": 2.607, "absorption_edge's_rise_eV": 0.683, "optical_mass_in_electron_masses": 0.298, "unscreened_plasma_energy_eV": 1.02}, "undoped_in_a_uniform_background": {"gap_change_eV": -0.016, "fermi_level_above_the_conduction_edge_eV": 0.665, "absorption_edge's_rise_eV": 0.705, "optical_mass_in_electron_masses": 0.295, "unscreened_plasma_energy_eV": 1.03}, "undoped_with_rigid_bands": {"fermi_level_above_the_conduction_edge_eV": 0.662, "absorption_edge's_rise_eV": 0.718, "optical_mass_in_electron_masses": 0.296, "unscreened_plasma_energy_eV": 1.02, "states_at_the_fermi_level_per_eV_cm3": 7.6e+20}}, "band_at_the_fermi_surface": {"slope_over_the_undoped_band's": 0.99, "at_each_pair_of_k_points": [0.99, 0.99], "with_only_the_seven_nearest_put_down_to_the_array": 0.99, "with_the_array's_own_slowing": 0.98, "weight_kept_percent": 96, "on_the_dopant_percent": 1.5, "mostly_in_its_shell": "s", "on_the_replaced_atom_when_undoped_percent": 0.8}, "scattering_potential_for_electrons_eV_ang3": 150.0}, "LAK, a meta-GGA made for gaps and bonding": {"k_mesh": "3×3×3, through Γ", "spin": "It was run without spin.", "outcome": "Each dopant gives 1 free electron to the host's conduction band, or 2.3×10²⁰ cm⁻³.", "undoped_gap_eV": 1.41, "gap_change_eV": -0.025, "conduction_edge": {"shift_eV": -0.047, "weight_kept_percent": 98, "on_the_dopant_percent": 1.4}, "valence_edge": {"shift_eV": -0.023, "weight_kept_percent": 97, "on_the_dopant_percent": 0.0}, "free_electrons": {"with_the_dopant": {"fermi_level_above_the_conduction_edge_eV": 0.733, "fermi_level_above_the_valence_edge_eV": 2.119, "absorption_edge's_rise_eV": 0.763, "optical_mass_in_electron_masses": 0.278, "unscreened_plasma_energy_eV": 1.06}, "undoped_in_a_uniform_background": {"gap_change_eV": -0.002, "fermi_level_above_the_conduction_edge_eV": 0.747, "absorption_edge's_rise_eV": 0.8, "optical_mass_in_electron_masses": 0.275, "unscreened_plasma_energy_eV": 1.06}, "undoped_with_rigid_bands": {"fermi_level_above_the_conduction_edge_eV": 0.747, "absorption_edge's_rise_eV": 0.801, "optical_mass_in_electron_masses": 0.275, "unscreened_plasma_energy_eV": 1.06, "states_at_the_fermi_level_per_eV_cm3": 7.1e+20}}, "band_at_the_fermi_surface": {"slope_over_the_undoped_band's": 0.99, "at_each_pair_of_k_points": [0.99, 0.99], "with_only_the_seven_nearest_put_down_to_the_array": 0.98, "with_the_array's_own_slowing": 0.96, "weight_kept_percent": 93, "on_the_dopant_percent": 2.4, "mostly_in_its_shell": "s", "on_the_replaced_atom_when_undoped_percent": 0.7}, "scattering_potential_for_electrons_eV_ang3": 180.0}, "no_result": {"HSE06": "It wasn't run in this cell."}, "agreement": "The methods agree on the number of free carriers. At the undoped lattice the gap narrows in r²SCAN, TASK and LAK. Against the rigid bands', the optical mass changes by no more than 8% in r²SCAN, TASK and LAK."}, "run_times": ["PBEsol relaxation of a doped cell in VASP, 6 runs (64 atoms): 599 to 1,293 s each on 8 vCPUs (AMD EPYC, Intel Xeon).", "r²SCAN relaxation of a doped cell in VASP, 3 runs (64 to 128 atoms): 2,052 to 8,060 s each on 32 vCPUs (AMD EPYC, Intel Xeon).", "r²SCAN bands of the doped cell in VASP (128 atoms): 4,183 s on 32 vCPUs (AMD EPYC).", "r²SCAN bands of the undoped cell in VASP (128 atoms): 3,912 s on 32 vCPUs (AMD EPYC).", "r²SCAN bands of the undoped cell with carriers in a uniform background in VASP (128 atoms): 4,687 s on 32 vCPUs (AMD EPYC).", "TASK bands of the doped cell in VASP (128 atoms): 3,742 s on 32 vCPUs (AMD EPYC).", "TASK bands of the undoped cell in VASP (128 atoms): 3,342 s on 32 vCPUs (AMD EPYC).", "TASK bands of the undoped cell with carriers in a uniform background in VASP (128 atoms): 3,345 s on 32 vCPUs (AMD EPYC).", "LAK bands of the doped cell in VASP (128 atoms): 4,447 s on 32 vCPUs (AMD EPYC).", "LAK bands of the undoped cell in VASP (128 atoms): 12,432 s on 32 vCPUs (AMD EPYC).", "LAK bands of the undoped cell with carriers in a uniform background in VASP (128 atoms): 4,295 s on 32 vCPUs (AMD EPYC).", "r²SCAN stress of the doped cell in VASP (128 atoms): 4,240 s on 32 vCPUs (AMD EPYC).", "r²SCAN stress of the undoped cell in VASP (128 atoms): 3,482 s on 32 vCPUs (AMD EPYC)."]}